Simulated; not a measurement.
{"subject": "A step of wet etching: the Si–Si bond of SiH₂(SiH₃)–SiH₃, attacked in water by OH⁻, with no further water molecules", "context": "The cluster is a free molecule that stands for one site of silicon, with no lattice to hold it. The etchant is met in TMAH, KOH and ammonia baths. Clusters and etchants are crossed systematically, so this needn't be a workable etch, and one step's rate isn't a film's etch rate.", "cluster_smiles": "[SiH3][SiH2:1][SiH3:2]", "etchant_smiles": "[OH-:3]", "numbered_atoms": "1 is the centre, 2 leaves it, and 3 or an atom like it attacks. Protons on N, O, S and halogens are free to move, so the names are of the starting forms.", "total_charge": -1, "method": {"search": "A learned potential (OrbMol-v2), with a correction for the solvent that we fitted to DFT, searched at random for the complexes, intermediates and saddles, with protons passing directly or by way of the other molecules. It kept only paths on which the named etchant breaks the named bond, though a water may bind the centre too, and which leave the cluster's other bonds whole. So an attack by another of the molecules, on another bond or on a capping group may be faster. Most of that search ran on a quicker network that we taught to copy the potential, which then refined the lowest. All structures are closed shells, so no path by way of radicals, or of the solid's own electrons and holes, was searched.", "structures_and_vibrations": "B3LYP-D4 in PySCF, in a C-PCM continuum of water with SMD's radii (but at least 2 Å for metals), then converged the lowest candidates, followed each saddle downhill to both its ends by relaxations in short steps, and gave the vibrations, by differences of its forces. Its basis is def2-SVP on H to F, and def2-TZVP on heavier atoms without the main groups' f functions, with diffuse functions on N, chalcogens and halogens. Every structure, vibration and energy here is from DFT or beyond. ", "energies": "Final energies are single points by PySCF, in the def2-TZVPD basis with density fitting, in SMD's continuum of water at 25 °C, with SMD18's radii for Br and I and at least 2 Å for each metal. Elements past Kr have def2's scalar-relativistic core potentials, and there is no other relativity, no spin–orbit coupling and no counterpoise correction. The second continuum is C-PCM, with 1.2 times the van der Waals radii (1.32 Å for H, and at least 2.4 Å for metals) and no surface tensions. The values in a vacuum are on the same structures. There most ions with two or more negative charges don't bind their last electrons, which only the basis holds in. CCSD(T) is a composite estimate of its basis limit in a vacuum, with ωB97M-V's solvation energy added: Hartree–Fock in quadruple zeta, MP2's correlation extrapolated from triple and quadruple zeta (both by PySCF), and Psi4's DLPNO-CCSD(T) less its local MP2 in triple zeta, with its normal cut-offs, but for a tight one on pairs and looser ones on triples. The bases are jun-cc-pV(n+d)Z for H, B to F and Al to Cl, cc-pwCVnZ for the d block, and aug-cc-pwCVnZ less its highest diffuse shell for the heavier p block, with core potentials from Cu on. The d block's outer cores and the heavier p block's d shells are correlated, and other cores are frozen. On 14 small reactions of ours, the local approximation was 0.014 eV (0.6% of their mean size) from canonical CCSD(T) on average, and at most 0.04 eV (3%), and bound every complex a little too weakly.", "charges_and_bond_orders": "Charges, Wiberg's bond orders (both in intrinsic atomic orbitals) and frontier levels are ωB97M-V's in SMD. Atoms are numbered by their lines in that point's own structure, and angles are in degrees.", "free_energies": "A free energy adds to each method's energy the zero-point and thermal terms of a rigid rotor and harmonic oscillator, with Grimme's free-rotor entropy for soft modes, at 1 mol/L. Each state is the lowest arrangement that was found for it, with no symmetry number or entropy of conformers, so values are for one bond. Changes of conformer and of hydrogen bonds, the moves of protons away from an intermediate's centre or within the reactants' and products' complexes, and a metal's uptake of water are all taken to be fast.", "barriers_and_rates": "The barrier is the largest rise in free energy along the path, from the separate reactants, their complex, or any intermediate that is reached before that rise's top. B3LYP-D4, with estimated thermal terms, judges which minima off the path are so reached. But where such a minimum seemed deep enough to raise the barrier, and its way in lay within about 30 kJ/mol of that top, ωB97M-V at 25 °C settles it for all methods. Every method's barrier is along the path that is lowest by ωB97M-V, which needn't be its own lowest. Rates are Eyring's, with no tunnelling or recrossing. The continuum is that of pure water at 25 °C at every temperature, which is a rough stand-in for a hot or concentrated bath, and its own entropy is counted in the energy. Bringing molecules together costs a gas's entropy here, so a barrier from the separate reactants probably grows too fast with temperature, by roughly 15 kJ/mol in 100 K, and these rates give no reliable activation energy."}, "known_errors": "These calculations missed their check against measurements, in every method. On 31 measured rates of molecules in water, ωB97M-V's barriers are 13 kJ/mol (17%) off on average, which is over a hundredfold in rate. It orders 49 of 53 clearly different pairs of molecules' rates rightly, but its differences are about as far off as the measured ones are large. Against 19 etch rates of Si, Ge and their compounds, each taken as one site's barrier, it's 27 kJ/mol (30%) off, and orders only 16 of 21 clear pairs rightly, so it doesn't predict selectivities. Its 22 activation energies are 30 kJ/mol (51%) too low on average. No molecule tested an oxidation, fluoride's attack on Si, or any bond of Si or Ge but Si–O, and nothing tested HfO₂, ZrO₂, a low-k film or any III–V compound but AlN. For Si–Si and Si–H bonds, ωB97M-V's barriers are 4 kJ/mol (5%) off on average against five etch rates of silicon, in baths with no oxidant. The continuum alone hydrates a small ion too weakly, so with few waters the separate reactants lie too high, by tens of kJ/mol where there are none, and the levels above them are too low. The barrier can still be much higher, with so little water to carry a proton or hydrate the group that leaves. Water's own path also runs in such a bath, so a barrier above water's doesn't mean that this etchant slows the step. In our own tests, three new searches in place of the one, with an earlier and less thorough way of following them up, moved 102 barriers by 4 kJ/mol (6%) on average, 13 of them by over 10, and by at most 26. Converging and vibrating the structures again in a triple-zeta basis on every atom moved 21 smaller cases' barriers by 1.2 kJ/mol (1.4%) on average, and by at most 4. The forces leave out the grid's response. Adding it, on a finer grid, moved 34 structures' free energies by 0.3 kJ/mol on average (0.4% of a typical barrier), and by at most 3.", "separate_reactants": {"about": "The zero of every level is the cluster alone at 1 mol/L, and the etchant together with its waters at 1 mol/L, each in the continuum.", "cluster": {"centre": "Si2", "centre's_charge": 0.2, "centre's_neighbours": [{"atoms": "Si2–Si3", "group": "SiH₃, which leaves", "length_ang": 2.348, "bond_order": 1.01, "charge": 0.4}, {"atoms": "Si2–Si1", "group": "SiH₃", "length_ang": 2.347, "bond_order": 1.01, "charge": 0.4, "angle_from_the_leaving_atom": 111}, {"atoms": "Si2–H7", "group": "H", "length_ang": 1.489, "bond_order": 0.96, "charge": -0.11, "angle_from_the_leaving_atom": 110}, {"atoms": "Si2–H8", "group": "H", "length_ang": 1.489, "bond_order": 0.96, "charge": -0.11, "angle_from_the_leaving_atom": 110}], "highest_filled_eV": -9.796, "lowest_empty_eV": 1.121}, "etchant_with_its_waters": {"molecules": "OH⁻", "highest_filled_eV": -9.125}}, "mechanism": "associative: the centre takes a new group, and the bond breaks afterwards", "lowest_path_found": [{"point": "the reactants' complex", "molecules": "Si₃H₈ + OH⁻", "free_energy_at_25_C_kJ_per_mol": {"ωB97M-V": 14.8, "PBE0-D3(BJ)": 15.6, "r²SCAN-D4": 13.2, "LC-ωPBE-D3(BJ)": 16.6, "CCSD(T)": 15.4, "ωB97M-V in C-PCM": 18.3}, "energy_without_thermal_terms_by_ωB97M-V_kJ_per_mol": -8.3, "centre": "Si2", "centre's_charge": 0.19, "centre's_neighbours": [{"atoms": "Si2–Si3", "group": "SiH₃, which leaves", "length_ang": 2.346, "bond_order": 1.01, "charge": 0.4}, {"atoms": "Si2–Si1", "group": "SiH₃", "length_ang": 2.347, "bond_order": 1.01, "charge": 0.4, "angle_from_the_leaving_atom": 110}, {"atoms": "Si2–H8", "group": "H", "length_ang": 1.487, "bond_order": 0.96, "charge": -0.11, "angle_from_the_leaving_atom": 110}, {"atoms": "Si2–H9", "group": "H", "length_ang": 1.49, "bond_order": 0.96, "charge": -0.12, "angle_from_the_leaving_atom": 109}]}, {"point": "saddle 1", "what": "Between the two ends of its descents, Si2–O4 forms.", "unstable_mode_per_cm": "51i", "that_mode_mostly_changes": ["Si2–O4"], "free_energy_at_25_C_kJ_per_mol": {"ωB97M-V": 28.3, "PBE0-D3(BJ)": 32.3, "r²SCAN-D4": 25.9, "LC-ωPBE-D3(BJ)": 33.7, "CCSD(T)": 31.6, "ωB97M-V in C-PCM": 22.6}, "energy_without_thermal_terms_by_ωB97M-V_kJ_per_mol": -7.3, "centre": "Si2", "centre's_charge": 0.21, "centre's_neighbours": [{"atoms": "Si2–Si3", "group": "SiH₃, which leaves", "length_ang": 2.344, "bond_order": 1.0, "charge": 0.4}, {"atoms": "Si2–Si1", "group": "SiH₃", "length_ang": 2.345, "bond_order": 1.0, "charge": 0.4, "angle_from_the_leaving_atom": 112}, {"atoms": "Si2–O4", "group": "OH", "length_ang": 3.123, "bond_order": 0.04, "charge": -1.24, "hydrogen_bonds_accepted": 0, "angle_from_the_leaving_atom": 71}, {"atoms": "Si2–H8", "group": "H", "length_ang": 1.486, "bond_order": 0.96, "charge": -0.12, "angle_from_the_leaving_atom": 111}, {"atoms": "Si2–H9", "group": "H", "length_ang": 1.498, "bond_order": 0.93, "charge": -0.15, "angle_from_the_leaving_atom": 108}]}, {"point": "intermediate 1", "what": "an adduct", "molecules": "Si₃H₉O⁻", "free_energy_at_25_C_kJ_per_mol": {"ωB97M-V": -21.3, "PBE0-D3(BJ)": -21.5, "r²SCAN-D4": -24.5, "LC-ωPBE-D3(BJ)": -7.4, "CCSD(T)": -12.9, "ωB97M-V in C-PCM": -52.4}, "energy_without_thermal_terms_by_ωB97M-V_kJ_per_mol": -53.8, "centre": "Si2", "centre's_charge": 0.63, "centre's_neighbours": [{"atoms": "Si2–Si3", "group": "SiH₃, which leaves", "length_ang": 2.65, "bond_order": 0.63, "charge": 0.05}, {"atoms": "Si2–Si1", "group": "SiH₃", "length_ang": 2.338, "bond_order": 0.96, "charge": 0.29, "angle_from_the_leaving_atom": 84}, {"atoms": "Si2–O4", "group": "OH", "length_ang": 1.781, "bond_order": 0.48, "charge": -0.99, "hydrogen_bonds_accepted": 0, "angle_from_the_leaving_atom": 174}, {"atoms": "Si2–H8", "group": "H", "length_ang": 1.493, "bond_order": 0.88, "charge": -0.19, "angle_from_the_leaving_atom": 84}, {"atoms": "Si2–H9", "group": "H", "length_ang": 1.498, "bond_order": 0.88, "charge": -0.2, "angle_from_the_leaving_atom": 83}]}, {"point": "held point 1", "what": "No lower saddle was found for this part, in which Si2–Si3 breaks. In its place this is the structure relaxed with Si2–Si3 held apart, from which DFT falls to the bonded side when it's let go.", "force_left_on_that_bond_eV_per_ang": 0.14, "free_energy_at_25_C_kJ_per_mol": {"ωB97M-V": -5.2, "PBE0-D3(BJ)": 6.4, "r²SCAN-D4": 0.8, "LC-ωPBE-D3(BJ)": 18.6, "CCSD(T)": 3.4, "ωB97M-V in C-PCM": -37.6}, "energy_without_thermal_terms_by_ωB97M-V_kJ_per_mol": -33.2, "centre": "Si2", "centre's_charge": 0.85, "centre's_neighbours": [{"atoms": "Si2–Si3", "group": "SiH₃, which leaves", "length_ang": 4.215, "bond_order": 0.05, "charge": -0.38}, {"atoms": "Si2–Si1", "group": "SiH₃", "length_ang": 2.356, "bond_order": 0.96, "charge": 0.33, "angle_from_the_leaving_atom": 63}, {"atoms": "Si2–O4", "group": "OH", "length_ang": 1.677, "bond_order": 0.72, "charge": -0.92, "hydrogen_bonds_accepted": 0, "angle_from_the_leaving_atom": 173}, {"atoms": "Si2–H8", "group": "H", "length_ang": 1.488, "bond_order": 0.9, "charge": -0.18, "angle_from_the_leaving_atom": 76}, {"atoms": "Si2–H9", "group": "H", "length_ang": 1.481, "bond_order": 0.93, "charge": -0.16, "angle_from_the_leaving_atom": 78}]}, {"point": "intermediate 2", "what": "an intermediate with the bond broken and a new group on the centre", "molecules": "Si₂H₆O + SiH₃⁻", "free_energy_at_25_C_kJ_per_mol": {"ωB97M-V": -26.2, "PBE0-D3(BJ)": -21.7, "r²SCAN-D4": -28.0, "LC-ωPBE-D3(BJ)": -6.8, "CCSD(T)": -17.8, "ωB97M-V in C-PCM": -59.3}, "energy_without_thermal_terms_by_ωB97M-V_kJ_per_mol": -53.9, "centre": "Si2", "centre's_charge": 0.86, "centre's_neighbours": [{"atoms": "Si2–Si3", "group": "SiH₃, which leaves", "length_ang": 4.093, "bond_order": 0.03, "charge": -0.27}, {"atoms": "Si2–Si1", "group": "SiH₃", "length_ang": 2.352, "bond_order": 0.97, "charge": 0.32, "angle_from_the_leaving_atom": 67}, {"atoms": "Si2–O4", "group": "OH", "length_ang": 1.656, "bond_order": 0.78, "charge": -0.95, "hydrogen_bonds_accepted": 0, "angle_from_the_leaving_atom": 49}, {"atoms": "Si2–H8", "group": "H", "length_ang": 1.488, "bond_order": 0.92, "charge": -0.17, "angle_from_the_leaving_atom": 142}, {"atoms": "Si2–H9", "group": "H", "length_ang": 1.492, "bond_order": 0.89, "charge": -0.19, "angle_from_the_leaving_atom": 110}]}, {"point": "saddle 2", "what": "Between the two ends of its descents, H13 moves from O4 to Si3.", "unstable_mode_per_cm": "1180i", "that_mode_mostly_changes": ["O4–H13", "Si3–H13"], "free_energy_at_25_C_kJ_per_mol": {"ωB97M-V": -14.3, "PBE0-D3(BJ)": -14.4, "r²SCAN-D4": -27.9, "LC-ωPBE-D3(BJ)": 0.5, "CCSD(T)": -5.9, "ωB97M-V in C-PCM": -43.9}, "energy_without_thermal_terms_by_ωB97M-V_kJ_per_mol": -35.2, "centre": "Si2", "centre's_charge": 0.86, "centre's_neighbours": [{"atoms": "Si2–Si3", "group": "SiH₃, which leaves", "length_ang": 4.022, "bond_order": 0, "charge": 0.01}, {"atoms": "Si2–Si1", "group": "SiH₃", "length_ang": 2.361, "bond_order": 0.94, "charge": 0.29, "angle_from_the_leaving_atom": 69}, {"atoms": "Si2–O4", "group": "OH", "length_ang": 1.628, "bond_order": 0.87, "charge": -1.05, "hydrogen_bonds_accepted": 0, "angle_from_the_leaving_atom": 44}, {"atoms": "Si2–H8", "group": "H", "length_ang": 1.497, "bond_order": 0.88, "charge": -0.2, "angle_from_the_leaving_atom": 121}, {"atoms": "Si2–H9", "group": "H", "length_ang": 1.497, "bond_order": 0.89, "charge": -0.2, "angle_from_the_leaving_atom": 133}], "other_changing_bonds": [{"atoms": "Si3–H13", "length_ang": 1.828, "bond_order": 0.56}, {"atoms": "O4–H13", "length_ang": 1.251, "bond_order": 0.38}]}, {"point": "the products' complex", "molecules": "Si₂H₅O⁻ + SiH₄", "free_energy_at_25_C_kJ_per_mol": {"ωB97M-V": -93.1, "PBE0-D3(BJ)": -73.9, "r²SCAN-D4": -90.5, "LC-ωPBE-D3(BJ)": -77.1, "CCSD(T)": -87.9, "ωB97M-V in C-PCM": -110.4}, "energy_without_thermal_terms_by_ωB97M-V_kJ_per_mol": -117.9, "centre": "Si2", "centre's_charge": 0.89, "centre's_neighbours": [{"atoms": "Si2–Si3", "group": "SiH₄, which leaves", "length_ang": 4.121, "bond_order": 0, "charge": 0.57}, {"atoms": "Si2–Si1", "group": "SiH₃", "length_ang": 2.37, "bond_order": 0.91, "charge": 0.27}, {"atoms": "Si2–O4", "group": "O", "length_ang": 1.595, "bond_order": 1.02, "charge": -1.24, "hydrogen_bonds_accepted": 0}, {"atoms": "Si2–H8", "group": "H", "length_ang": 1.51, "bond_order": 0.85, "charge": -0.23}, {"atoms": "Si2–H9", "group": "H", "length_ang": 1.508, "bond_order": 0.84, "charge": -0.24}]}], "barrier": {"at_25_C_kJ_per_mol": {"ωB97M-V": 28.3, "PBE0-D3(BJ)": 32.3, "r²SCAN-D4": 25.9, "LC-ωPBE-D3(BJ)": 33.7, "CCSD(T)": 31.6, "ωB97M-V in C-PCM": 22.6}, "range_over_the_methods_kJ_per_mol": 11.1, "that_range_as_percent_of_ωB97M-V's_barrier": 39, "by_ωB97M-V_it_runs": "from the separate reactants to saddle 1", "its_parts_by_ωB97M-V_kJ_per_mol": {"energy_in_a_vacuum": -105.4, "the_continuum": 98.1, "zero_point_energy": 7.0, "thermal_enthalpy": -1.5, "minus_T_times_entropy": 30.1}, "the_same_rise_by_the_structures'_B3LYP-D4_kJ_per_mol": 31.1}, "rates": [{"celsius": 25, "barrier_by_ωB97M-V_kJ_per_mol": 28.3, "log10_of_the_rate_per_second_with_1_mol_per_L_of_etchant": {"ωB97M-V": 7.8, "PBE0-D3(BJ)": 7.1, "r²SCAN-D4": 8.3, "LC-ωPBE-D3(BJ)": 6.9, "CCSD(T)": 7.3, "ωB97M-V in C-PCM": 8.8}, "log10_of_the_dilute_rate_constant_from_the_separate_reactants_by_ωB97M-V_L_per_mol_s": 7.8}, {"celsius": 80, "barrier_by_ωB97M-V_kJ_per_mol": 33.8, "log10_of_the_rate_per_second_with_1_mol_per_L_of_etchant": {"ωB97M-V": 7.9, "PBE0-D3(BJ)": 7.3, "r²SCAN-D4": 8.2, "LC-ωPBE-D3(BJ)": 7.1, "CCSD(T)": 7.4, "ωB97M-V in C-PCM": 8.7}}], "net_reaction": {"about": "That bond's reaction with the neutral reagent, between separate molecules in the continuum with no explicit water, each at 1 mol/L but for water, which is pure. Against eight measured equilibria, ωB97M-V's net reactions are 28 kJ/mol (109%) too favourable for the four in which HF replaces a borate's OH, and 6 (47%) off on average for the rest.", "smiles": "O + [SiH3][SiH2][SiH3] >> O[SiH2][SiH3] + [SiH4]", "free_energy_at_25_C_kJ_per_mol": {"ωB97M-V": -72.9, "PBE0-D3(BJ)": -51.1, "r²SCAN-D4": -63.9, "LC-ωPBE-D3(BJ)": -58.8, "CCSD(T)": -66.5, "ωB97M-V in C-PCM": -77.0}, "energy_without_thermal_terms_by_ωB97M-V_kJ_per_mol": -57.0}, "starts_in_the_search": 14789, "series": ["Si–SiH₃, with H or SiH₃ on the centre, in which what changes is the number of SiH₃ groups on the centre", "Si(SiH₃)–SiH₃, with H or OH on the centre, in which what changes is the number of OH groups on the centre", "Si(SiH₃)–SiH₃, with H or F on the centre, in which what changes is the number of F groups on the centre", "MH₂ with two M′H₃ groups, one of which leaves, in which what changes is the elements M and M′", "SiH₂(SiH₃)–SiH₃ with each etchant"], "structures_ang": {"the separate cluster": ["Si 0.111 -1.782 0.814", "Si -0.860 0.305 0.353", "Si 0.521 1.559 -1.073", "H 0.327 -2.533 -0.451", "H 1.427 -1.596 1.481", "H -0.759 -2.597 1.703", "H -2.189 0.105 -0.289", "H -1.071 1.049 1.626", "H -0.070 2.893 -1.359", "H 0.709 0.839 -2.360", "H 1.854 1.757 -0.445"], "the reactants' complex": ["Si 0.698 1.761 -0.778", "Si -0.657 -0.144 -0.996", "Si 0.265 -1.938 0.203", "O -1.380 0.857 2.755", "H 0.982 2.045 0.652", "H 1.992 1.531 -1.476", "H 0.048 2.956 -1.379", "H -2.036 0.141 -0.518", "H -0.738 -0.513 -2.437", "H -0.614 -3.136 0.146", "H 1.588 -2.298 -0.374", "H 0.462 -1.564 1.628", "H -0.608 0.303 2.572"], "saddle 1": ["Si 1.379 1.388 0.348", "Si -0.254 -0.091 1.150", "Si -0.743 -1.783 -0.396", "O -1.360 1.205 -1.468", "H 1.787 1.045 -1.040", "H 2.609 1.314 1.190", "H 0.918 2.800 0.376", "H -1.482 0.635 1.567", "H 0.275 -0.734 2.395", "H 0.005 -1.595 -1.666", "H -0.338 -3.115 0.146", "H -2.195 -1.867 -0.700", "H -0.599 0.797 -1.902"], "intermediate 1": ["Si -1.136 -0.547 1.150", "Si 0.973 0.135 0.406", "Si -0.267 0.587 -1.892", "O 1.940 -0.045 1.891", "H -2.101 0.590 1.076", "H -1.241 -1.070 2.553", "H -1.683 -1.625 0.275", "H 1.297 1.591 0.339", "H 1.749 -0.844 -0.421", "H -0.823 -0.573 -2.696", "H 0.712 1.174 -2.892", "H -1.405 1.584 -2.007", "H 1.984 -0.957 2.219"], "held point 1": ["Si -1.005 -0.664 0.753", "Si 1.288 -0.341 1.186", "Si -0.176 0.985 -2.538", "O 1.711 -0.983 2.677", "H -1.701 0.583 0.344", "H -1.648 -1.129 2.020", "H -1.242 -1.717 -0.267", "H 1.633 1.106 1.144", "H 2.154 -1.071 0.231", "H -1.471 0.236 -2.873", "H 0.130 1.410 -3.983", "H -0.863 2.298 -2.143", "H 1.190 -0.713 3.449"], "intermediate 2": ["Si -1.711 -0.371 -0.226", "Si 0.074 -1.610 -1.127", "Si 1.333 1.589 1.095", "O 1.509 -1.329 -0.348", "H -2.981 -0.854 -0.845", "H -1.599 1.083 -0.510", "H -1.825 -0.562 1.244", "H -0.226 -3.063 -1.016", "H 0.184 -1.301 -2.583", "H 0.213 1.822 2.105", "H 1.024 2.777 0.188", "H 2.458 2.242 1.895", "H 1.546 -0.422 0.128"], "saddle 2": ["Si -1.583 0.789 0.224", "Si 0.079 0.509 1.878", "Si 1.249 -1.056 -1.638", "O 1.327 -0.405 1.371", "H -1.075 1.450 -1.010", "H -2.679 1.651 0.759", "H -2.206 -0.501 -0.185", "H 0.504 1.882 2.298", "H -0.603 -0.079 3.073", "H 1.503 0.111 -2.566", "H 2.233 -2.075 -2.169", "H -0.055 -1.590 -2.187", "H 1.307 -0.685 0.151"], "the products' complex": ["Si 1.527 -1.174 0.837", "Si 1.532 1.004 -0.097", "Si -2.483 0.210 -0.585", "O 0.608 2.045 0.680", "H 2.332 -2.146 0.035", "H 0.160 -1.760 0.959", "H 2.106 -1.195 2.215", "H 2.995 1.377 -0.145", "H 1.181 0.808 -1.550", "H -3.773 -0.404 -0.990", "H -1.371 -0.518 -1.239", "H -2.469 1.632 -1.008", "H -2.345 0.123 0.888"]}, "run_times": ["search by a learned potential (OrbMol-v2) plus a model of solvation, 2 runs (11 to 13 atoms): 46 to 1,340 s each on 16 vCPUs (AMD EPYC).", "convergence of saddles, with the descents to their ends, by B3LYP-D4 in C-PCM water, in PySCF, 3 runs (13 atoms): 221 to 250 s each on 4 vCPUs (AMD EPYC).", "relaxation of the lowest candidates by B3LYP-D4 in C-PCM water, in PySCF, 9 runs (2 to 13 atoms): 13 to 236 s each on 4 vCPUs (AMD EPYC).", "vibrations by B3LYP-D4 in C-PCM water, in PySCF, 12 runs (2 to 13 atoms): 4 to 293 s each on 4 vCPUs (AMD EPYC, Intel Xeon).", "search by a learned potential (OrbMol-v2) plus a model of solvation, 4 runs (2 to 9 atoms): 10 to 26 s each on 4 vCPUs (AMD EPYC).", "def2-TZVPD single points in PySCF, in four functionals in SMD water, and in ωB97M-V also in C-PCM and a vacuum, 12 runs (2 to 13 atoms): 11 to 154 s each on 4 vCPUs (AMD EPYC, Intel Xeon)."]}